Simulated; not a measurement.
{"formula": "CuCrHfS4", "space_group": "Cm", "property": "effective masses", "method": {"name": "r²SCAN without spin–orbit coupling or phonons, as the bare bands' conductivity masses, averaged over each edge's carriers at 300 K", "program": "The DFT code and BoltzTraP2 26.3.1", "known_error": "We have no test on magnets, whose masses depend strongly on the functional."}, "notes": ["A carrier's mass is the harmonic mean over directions.", "The distance to the next band is the least at one k-point, among the states within 0.1 eV of the edge.", "The moments are held in their order, which a real crystal may have lost at 300 K. Another order, even of nearly the same energy, can halve or double a heavy mass.", "The remaining notes are on the crystal's structure and ground state.", "r²SCAN can choose the wrong magnetic order, or give one to a crystal that really has none."], "caution": "The crystal's structure or ground state is in some doubt; see the notes after the results.", "structure": {"cell": {"a": 12.552, "b": 3.58, "c": 6.156, "beta": 98.79}, "sites": [["Cu", "2a", 0, 0, 0], ["Cr", "2a", 0.2176, 0, 0.0652], ["Hf", "2a", 0.712, 0, 0.5598], ["S", "2a", 0.0974, 0, 0.7065], ["S", "2a", 0.3253, 0, 0.4252], ["S", "2a", 0.5968, 0, 0.1838], ["S", "2a", 0.8229, 0, 0.9456]], "relaxed_in": "r²SCAN", "starting_structure": "a calculated one from the Alexandria database"}, "values": {"electron_mass_mₑ": 0.68, "electron_masses_by_direction_mₑ": {"along b": 0.33, "at 15° from [10−1]": 0.86, "at 24° from [101]": 5.2}, "electron_density_of_states_mass_mₑ": 1.4, "effective_density_of_conduction_states_at_300_K_per_cm3": 4.3e+19, "distance_to_the_next_conduction_band_of_its_spin_eV": 0.16, "hole_mass_mₑ": 1.3, "hole_masses_by_direction_mₑ": {"at 20° from the normal to the ab plane": 0.98, "along b": 1.4, "at 4° from [10−1]": 1.9}, "hole_density_of_states_mass_mₑ": 1.5, "effective_density_of_valence_states_at_300_K_per_cm3": 4.8e+19, "distance_to_the_next_valence_band_of_its_spin_eV": 0.0}, "ground_state": {"method": "r²SCAN", "program": "dft", "energy_above_hull_meV_per_atom": 53, "magnetic_order": "antiferromagnetic"}, "notes_on_the_results": {"notes": ["The magnetic cell is twice as large as the crystal's primitive cell. That folds the bands, so the next band can be the same one, brought from another wavevector.", "The remaining notes are on the crystal's structure and ground state.", "The crystal lies 53 meV per atom above another structure of this formula, one from the Materials Project in space group Imma.", "Without a U, the gap in r²SCAN of a compound with moments on an open d shell can be several times too narrow."]}, "run_times": {"this_property": ["r²SCAN single point with band energies, 6 runs (14 atoms, 135 k-points, spin-polarised): from 26 s (bands at 62 k-points) to 93 s (bands at 320 k-points) on 16 vCPUs (AMD EPYC), summing to 5.8 min.", "BoltzTraP2, band interpolation and Boltzmann transport (14 atoms, 12 bands, 608 irreducible k-points): 36 s on 4 vCPUs (AMD EPYC).", "Together these used 95 vCPU-minutes."]}}